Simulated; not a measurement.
{"formula": "ScCrIr4Ga2", "space_group": "P4/mmm", "property": "magnetic ground state among collinear orders", "method": {"name": "r²SCAN", "program": "dft", "known_error": "On metals of V to Ni other than oxides and halides in our tests, it told rightly whether a magnet has a net moment or is an antiferromagnet in 82 of 96, made strong magnets' net moments 14% too large on average, and gave moments to 13 of 22 that have no magnetic order. Its competing phases and elements may have used any of our builds. Put on one zero, their energies agreed within 0.13 meV per atom in nine of ten, but about one magnetic run in fifty ended in another state."}, "notes": ["The moments are spins alone, and a site's is that within a sphere whose radius is about 0.4 of its atom's shortest bond.", "The values with spin–orbit coupling rest on a further run, with no atom moved and the spins started along c. All the others leave it out.", "Plain r²SCAN's moments in the antiferromagnetic metals that we tested were about right where the measured ones are large, but 1 to 2 μB too high where those are about 2 μB or less. Plain r²SCAN also gives moments, small or large, to many metals that have no magnetic order."], "caution": "Some of these results are doubtful; see the notes after them.", "structure": {"cell": {"a": 4.176, "c": 6.614}, "sites": [["Sc", "1a", 0, 0, 0], ["Cr", "1d", 0.5, 0.5, 0.5], ["Ir", "4i", 0, 0.5, 0.2663], ["Ga", "1b", 0, 0, 0.5], ["Ga", "1c", 0.5, 0.5, 0]], "relaxed_in": "r²SCAN", "starting_structure": "a calculated one from the Open Quantum Materials Database"}, "values": {"magnetic_order": "antiferromagnetic", "kind_of_order_is_decided_in_this_method": true, "net_moment_μB_per_formula_unit": 0.0, "site_moments_μB": {"Cr": [2.43, -2.43]}, "with_spin_orbit": {"sizes_of_spin_moments_μB": {"Cr": 2.45}}, "without_it_on_the_same_k_points": {"sizes_of_spin_moments_μB": {"Cr": 2.44}}, "list_of_orders": [{"order": "the ground state's order (spins opposed in all of the Cr–Cr pairs at 4.19 Å and all at 6.57 Å)", "energy_meV_per_magnetic_atom": -38}, {"order": "spins opposed in half of the Cr–Cr pairs at 4.19 Å and all at 6.57 Å", "energy_meV_per_magnetic_atom": -24}, {"order": "spins opposed in all of the Cr–Cr pairs at 4.19 Å and none at 6.57 Å", "energy_meV_per_magnetic_atom": -23}, {"order": "spins opposed in none of the Cr–Cr pairs at 4.19 Å and all at 6.57 Å", "energy_meV_per_magnetic_atom": -10.0}, {"order": "parallel spins", "energy_meV_per_magnetic_atom": 0}]}, "ground_state": {"method": "r²SCAN", "program": "dft", "energy_above_hull_meV_per_atom": 0}, "notes_on_the_results": {"notes": ["By their coarse meshes of k-points, the list's energies can be several meV off.", "Spins are opposed in all of the Cr–Cr pairs at 4.18 Å and in none at 5.91 Å. The spins form alternating (111) layers, 2.7 Å apart.", "This is the lowest state found from seven collinear starts. The list's distances and energies, per Cr, are from rougher runs with fewer k-points, on the structure relaxed from parallel spins. With the two compared states relaxed and with the full k-points, this state lies 36 meV per Cr below parallel spins. The list leaves out further states, from −7.3 up."]}}